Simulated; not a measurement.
{"formula": "AgCNH2S2", "space_group": "I-42d", "property": "Seebeck coefficient against doping and temperature", "of": {"carriers": "electrons"}, "method": {"name": "Boltzmann equation at a constant relaxation time, on HSE06's bands with spin–orbit coupling, as our own script fitted them to its levels and r²SCAN's", "program": "The DFT code and BoltzTraP2 26.3.1", "known_error": "In our only tests with gaps over 1 eV in r²SCAN, on three oxides and TiCoSb, whose gaps reach 2.2 eV, it fell short of all 14 measured coefficients, typically by a third."}, "notes": ["BoltzTraP2 interpolated the bands from 111 k-points that symmetry leaves distinct, and misses further points near the edges by about 4 meV.", "Each mass is that of one parabolic band with as many electrons and the same conductivity or Seebeck coefficient.", "The values without an axis are for grains of all orientations side by side.", "While one sign of carrier conducts, the coefficient depends on how the relaxation time changes with energy, and not on its length. The second set of values has scattering in proportion to the density of states, which in doped crystals missed measurements by more, nearly always falling short, and sometimes had the wrong sign.", "The highest power factor is sought among the dopings of 10¹⁷ to 10²¹ per cm³ that give the coefficient the carriers' own sign, and leave the Fermi level within 0.5 eV of the gap.", "Doping only moves the Fermi level in the static crystal's bands, which is crude at 10²¹ per cm³. Phonon drag and polarons are left out, and whether the crystal can be so doped or so heated isn't calculated.", "The remaining notes are on the crystal's structure and ground state.", "r²SCAN puts Cu's and Ag's filled d levels too high, so such a compound's gap is typically 0.6 to 1.1 eV too narrow, and can close."], "values": {"net_doping_per_cm3": [1e+18, 1e+19, 1e+20, 1e+21], "seebeck_coefficient_microvolt_per_K": {"300 K": [-508, -312, -136, -31], "600 K": [-600, -403, -212, -57], "900 K": [-650, -452, -257, -80]}, "seebeck_coefficient_with_scattering_by_density_of_states_microvolt_per_K": {"300 K": [-454, -260, -92, 2], "600 K": [-543, -345, -158, -7], "900 K": [-592, -394, -201, -25]}, "seebeck_coefficient_by_axis_microvolt_per_K": {"a": {"300 K": [-506, -310, -134, -30], "600 K": [-596, -399, -208, -51], "900 K": [-644, -446, -251, -72]}, "c": {"300 K": [-511, -315, -139, -33], "600 K": [-606, -409, -219, -65], "900 K": [-658, -460, -266, -91]}}, "conductivity_over_relaxation_time_1e18_per_ohm_m_s": {"300 K": [0.038, 0.38, 3.6, 27], "600 K": [0.034, 0.34, 3.3, 24], "900 K": [0.029, 0.29, 2.8, 20]}, "conductivity_over_relaxation_time_by_axis_1e18_per_ohm_m_s": {"a": {"300 K": [0.036, 0.36, 3.4, 23], "600 K": [0.032, 0.32, 3.0, 20], "900 K": [0.026, 0.26, 2.5, 17]}, "c": {"300 K": [0.043, 0.42, 4.1, 34], "600 K": [0.04, 0.4, 3.9, 30], "900 K": [0.035, 0.35, 3.4, 26]}}, "fermi_level_above_the_conduction_band_bottom_eV": {"300 K": [-0.09, -0.03, 0.06, 0.27], "600 K": [-0.23, -0.11, 0.02, 0.25], "900 K": [-0.41, -0.23, -0.04, 0.22]}, "conductivity_mass_in_electron_masses": {"300 K": [0.74, 0.74, 0.77, 1.1], "600 K": [0.82, 0.82, 0.85, 1.2], "900 K": [0.97, 0.97, 1.0, 1.4]}, "seebeck_mass_in_electron_masses": {"300 K": [1.1, 1.1, 1.1, 1.0], "600 K": [1.1, 1.1, 1.1, 0.97], "900 K": [1.1, 1.1, 1.1, 0.93]}, "highest_power_factor_over_relaxation_time_1e10_W_per_m_K2_s": {"300 K": 6.7, "600 K": 16, "900 K": 22}, "doping_at_that_power_factor_per_cm3": {"300 K": 1e+20, "600 K": 2e+20, "900 K": 3e+20}, "seebeck_coefficient_at_that_power_factor_microvolt_per_K": {"300 K": -133, "600 K": -152, "900 K": -174}, "gap_of_these_bands_eV": 2.94}, "structure": {"cell": {"a": 8.057, "c": 12.046}, "sites": [["Ag", "8c", 0, 0, 0.151], ["C", "8d", 0.369, 0.25, 0.125], ["N", "8d", 0.5327, 0.25, 0.125], ["H", "16e", 0.0975, 0.6558, 0.589], ["S", "16e", 0.1006, 0.734, 0.9509]], "relaxed_in": "r²SCAN", "starting_structure": "a calculated one from the Materials Project"}, "ground_state": {"method": "r²SCAN", "program": "dft", "energy_above_hull_meV_per_atom": 76, "magnetic_order": "none"}, "notes_on_the_results": {"notes": ["The bands are r²SCAN's, corrected by a fit to HSE06's own levels at 34 k-points. Near the edges the fit misses a point that is left out of it by about 6 meV, on average.", "The bands have a gap of 2.94 eV, against a gap of 2.16 eV in r²SCAN with spin–orbit coupling.", "Within 0.3 eV of their bottom, the conduction bands have minima at a point near k = (0, 0, 0.57) (2 valleys). Here k is in the reciprocal axes of the conventional cell. Valleys with a barrier of under 15 meV between them count as one."]}, "run_times": {"this_property": ["r²SCAN+SOC single point with band energies, 6 runs (28 atoms, 3×3×3 k-mesh): from 18 s (bands at 4 k-points) to 2.2 min (bands at 85 k-points) on 16 vCPUs (Intel Xeon), summing to 5.1 min.", "Gaussian-process model of a hybrid's correction to the bands, 3 runs: 2 to 3 s each on 4 vCPUs (AMD EPYC), summing to 7 s.", "HSE06+SOC single point with band energies, 2 runs (28 atoms, 2×2×2 k-mesh, light settings): 84 s (bands at 12 k-points) and 5.0 min (bands at 18 k-points) on 32 vCPUs.", "BoltzTraP2, band interpolation and Boltzmann transport (28 atoms, 26 bands, 111 irreducible k-points): 7 s on 4 vCPUs (AMD EPYC).", "BoltzTraP2, band interpolation and search for valleys (28 atoms, 26 bands, 111 irreducible k-points): 3 s on 4 vCPUs (AMD EPYC).", "Together these used 4.8 vCPU-hours."]}}